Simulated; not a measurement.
{"formula": "Cs2PaBr5F", "space_group": "I4mm", "property": "magnetic ordering temperature, exchange couplings and magnons", "method": {"name": "r²SCAN+rVV10 fit to collinear orders' energies, with a classical Monte Carlo", "program": "The DFT code and UppASD 6.0.2", "known_error": "Our tests had too few crystals with such spins to give its error."}, "notes": ["These values belong to the calculated collinear order, which may well not be the real one, and another order would have others.", "The couplings are from the energies of collinear orders, with the relaxed crystal held. 10 runs were made, in cells of up to 36 atoms. The k-meshes have 9 to 27 points.", "The Curie–Weiss temperature is much rougher than an ordering temperature, and can have the wrong sign where couplings compete.", "With the same couplings, quantum spins S would have mean-field and Curie–Weiss temperatures (S + 1)/S times as large as these classical ones.", "The remaining notes are on the crystal's structure and ground state.", "Few compounds of Pa have been made, so a missing competing phase is likelier than usual.", "A partly filled 5f shell has several states in r²SCAN, and a calculation can end in one that is up to 0.1 eV per atom above the lowest, with another gap and another ranking of the magnetic orders.", "r²SCAN puts the filled 5f levels of protactinium too high and the empty ones too low, so the real gap may be much wider than r²SCAN's, as it was by 1.5 to 2 eV in our tests of three dioxides.", "With spin–orbit coupling a gap in r²SCAN+rVV10 is usually too narrow, so it needn't be nearer the real one than the gap without.", "r²SCAN+rVV10 can choose the wrong magnetic order, or give one to a crystal that really has none."], "caution": "Some of these results are doubtful; see the notes after them.", "values": {"curie_temperature_K": null}, "structure": {"cell": {"a": 7.875, "c": 10.557}, "sites": [["Cs", "4b", 0, 0.5, 0], ["Pa", "2a", 0, 0, 0.245], ["Br", "2a", 0, 0, 0.5095], ["Br", "8c", 0.2534, 0.2534, 0.2509], ["F", "2a", 0, 0, 0.0477]], "relaxed_in": "r²SCAN+rVV10", "starting_structure": "a calculated one from the Alexandria database"}, "ground_state": {"method": "r²SCAN+rVV10", "program": "dft", "energy_above_hull_meV_per_atom": 39, "magnetic_order": "ferromagnetic", "kind_of_order_is_decided_in_this_method": false}, "notes_on_the_results": {"notes": ["Because of the f moments of Pa, none of the figures below is given as a value.", "They are fitted to E = −Σ J e·e over pairs of unit vectors, so a positive J favours parallel spins. There are 2 couplings, out to 7.9 Å, which take in those of longer bonds. The fit misses the energies by 0.00 meV per spin, where those energies span 0.15 meV per spin. The spins are Pa 1.0 μB, by the orders' net moments. Spin–orbit coupling is left out, and the functional describes the f moments of Pa badly, so what follows may be far from the truth. One of the orders lies 0.15 meV per spin below the calculated order.", "The chief couplings in meV, each with the first atom's number of such neighbours: Pa–Pa −0.01 (8 at 7.67 Å), −0.02 (4 at 7.87 Å).", "All of one atom's couplings add up to: Pa −0.20 meV.", "Cooled in UppASD, the model ends in a spiral or canted state, 0.15 meV per spin below this order. In that state the Pa–Pa pairs at 7.67 Å that are parallel in this order have a mean cosine of 0.00, and the Pa–Pa pairs at 7.87 Å that are parallel in this order have a mean cosine of −1.00.", "In a classical Monte Carlo (UppASD) the cooled state orders at 0.14 K, against 0.35 K in mean field. That state isn't the collinear order that was calculated. In one direction its order has next to no stiffness, since its layers or chains are hardly coupled or since couplings cancel, and a lone layer or chain of such spins never quite orders. So the Monte Carlo's figure is only an estimate: the temperature at which the order spreads across the finite sample that was simulated, or across one of its layers. Whether and where the real crystal orders would depend on its anisotropy and on quantum fluctuations, which are left out. The Curie–Weiss temperature is −0.78 K for these classical spins.", "The remaining notes are on the crystal's structure and ground state.", "The ground state's moments on protactinium are the spins alone, without the orbital moments that spin–orbit coupling brings. The real moments on protactinium, and their order, may be quite different, or they may vanish.", "The magnetic order is undecided, since the lowest states are too close to rank with confidence. The spins lie 7.7 Å or more apart and hardly couple, so they would be paramagnetic at all but the lowest temperatures.", "The gap depends on the order: in r²SCAN+rVV10 and on the same k-points, another state, with opposed spins and no net moment, has a gap that is 0.06 eV wider."]}, "run_times": {"this_property": ["r²SCAN+rVV10 single point, 4 runs (18 atoms, spin-polarised): from 49 s to 55 s (both of those: 3×3×3 k-mesh) on 4 vCPUs (Intel Xeon), summing to 3.5 min.", "r²SCAN+rVV10 single point, 6 runs (spin-polarised): from 12 s (36 atoms, 9 k-points) to 46 s (36 atoms, 12 k-points) on 16 vCPUs, summing to 3.0 min.", "UppASD, classical Heisenberg Monte Carlo temperature scan with the model's ground state (1 spin and 6 couplings per cell, supercells of some thousands of spins): 30 s on 16 vCPUs (Intel Xeon).", "Together these used 70 vCPU-minutes."]}}